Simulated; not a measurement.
{"formula": "NH4I", "space_group": "P4/nmm", "property": "effective masses", "method": {"name": "r²SCAN+rVV10 without spin–orbit coupling or phonons, as the bare bands' conductivity masses, averaged over each edge's carriers at 300 K", "program": "The DFT code and BoltzTraP2 26.3.1", "known_error": "We have no test on crystals of molecules, whose masses depend strongly on the functional, and whose real carriers often hop as small polarons."}, "notes": ["A carrier's mass is the harmonic mean over directions.", "The distance to the next band is the least at one k-point, among the states within 0.1 eV of the edge.", "Spin–orbit coupling on its heavy atoms can change the masses markedly.", "The remaining notes are on the crystal's structure and ground state.", "In a crystal of molecules, the gap in r²SCAN+rVV10 was typically 35 to 45% narrower than by G₀W₀ in our tests.", "With spin–orbit coupling a gap in r²SCAN+rVV10 is usually too narrow, so it needn't be nearer the real one than the gap without."], "structure": {"origin_choice": 2, "cell": {"a": 6.068, "c": 4.316}, "sites": [["N", "2a", 0.75, 0.25, 0], ["H", "8i", 0.25, 0.6109, 0.1379], ["I", "2c", 0.25, 0.25, 0.4751]], "relaxed_in": "r²SCAN+rVV10", "starting_structure": "a calculated one from the Materials Project"}, "values": {"electron_mass_mₑ": 0.31, "electron_masses_by_direction_mₑ": {"in the ab plane": 0.3, "along c": 0.33}, "electron_density_of_states_mass_mₑ": 0.3, "effective_density_of_conduction_states_at_300_K_per_cm3": 4.2e+18, "conduction_bottom_at": "Γ", "distance_to_the_next_conduction_band_eV": 0.37, "hole_mass_mₑ": 1.2, "hole_masses_by_direction_mₑ": {"in the ab plane": 1.9, "along c": 0.66}, "hole_density_of_states_mass_mₑ": 2.7, "effective_density_of_valence_states_at_300_K_per_cm3": 1.1e+20, "valence_top_at": "Γ", "distance_to_the_next_valence_band_eV": 0.0}, "ground_state": {"method": "r²SCAN+rVV10", "program": "dft", "energy_above_hull_meV_per_atom": 0, "magnetic_order": "none"}, "run_times": {"this_property": ["r²SCAN+rVV10 single point with band energies (12 atoms, 54 k-points, bands at 45 k-points): 7 s on 4 vCPUs (AMD EPYC).", "r²SCAN+rVV10 single point with band energies, 5 runs (12 atoms, 54 k-points): from 4 s (bands at 250 k-points) to 6 s (bands at 320 k-points) on 16 vCPUs (AMD EPYC), summing to 26 s.", "BoltzTraP2, band interpolation and Boltzmann transport (12 atoms, 6 bands, 720 irreducible k-points): 21 s on 4 vCPUs (AMD EPYC).", "Together these used 8.8 vCPU-minutes."]}}